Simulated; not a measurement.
{"material": "amorphous Hf₀.₉La₀.₁O₁.₉₅ on 4H-SiC", "family": "amorphous insulators on GaN and silicon carbide", "design": {"channel": "4H-SiC", "host": "Hf", "guest": "La", "share": 0.1, "nitrogen": 0}, "what": "one periodic stack of amorphous Hf₀.₉La₀.₁O₁.₉₅ and 4H-SiC(0001), with two interfaces", "formula": "Hf32La4C120H24O82Si120", "method": "Quenched from the melt with the learned potential PET-MAD, and partly relaxed in r²SCAN with the channel's inner planes held. The barriers use this stack's line-up, HSE06 edges for the channel, and dielectric-dependent PBE0 edges for the vibrating glass. The channel is two mirrored halves, whose backs are capped with hydrogen and face each other across a gap.", "check_against_measurements": {"summary": "Barriers for holes were compared with 18 photoemission values from three groups, mostly of simple oxides on GaN. A change of insulator within one group's values was 0.63 eV off, against 1.03 eV for predicting no change, but among the metal oxides alone it was hardly better than predicting no change. Barriers for electrons failed the same check (1.6 eV off, no better than no change), and oxynitrides, the interface's own dipole and the other properties are unchecked.", "properties": {"barrier for holes": {"bar": "missed, with an error in a change of 0.63 eV, where 0.5 was allowed and predicting no change gives 1.03", "least_change_taken_as_resolved": "0.65 eV"}}, "failed": {"barrier for electrons": "an error in a change of 1.63 eV, against a bar of 0.50 and 1.60 for predicting no change"}}, "known_limit": "Against 12 measured cases on GaN and SiC, ten of this method's conduction edges were within about 0.8 eV, as often high as low. MgO's was about 3 eV too low, and that of an oxide of Al and Ti 1.5 eV too high. So a change in the barrier for electrons between insulators was no better than predicting none.", "caveats": ["By our own rule, a cell is partly crystallised if its cations' strongest Bragg peak is over half a perfect crystal's. Glassy ones have 0.15 to 0.4 of it, and some lie between.", "The hybrid's gaps of these glasses can miss those of real films by about 2 eV either way. Silica's is 9.9 eV against a measured 8.9 (Afanas'ev and Stesmans, 2000), and MgO's barriers on GaN are 2.3 eV for holes and 0.1 for electrons, against a measured 1.2 and 2.8 (Supardan and colleagues, 2019)."], "against_photoemission": "This very pair wasn't compared. In the check's HfO₂ on 4H-SiC, the insulator's conduction edge over the channel's valence edge is 0.23 eV above one group's measured value, and the barrier for holes is 0.57 eV above one group's measured value. This design may miss by another amount.", "quench_ps": 13.8, "partly_crystallised": false, "strongest_bragg_peak_of_the_cations": 0.404, "barriers_ev": {"electrons": 0.609, "holes": 2.331}, "r2scan_gap_at_one_k_point_ev": 2.474, "largest_force_left_ev_angstrom": 0.108, "structure_from_learned_potential": {"lattice_angstrom": [[9.228, 5.328, 0.0], [-9.228, 5.328, 0.0], [0.0, 0.0, 45.14]], "sites_fractional": [["Si", 0.9963, 0.4965, 0.6074], ["Si", 0.1665, 0.8371, 0.6073], ["Si", 0.9999, 0.0014, 0.6076], ["Si", 0.1642, 0.3338, 0.6062], ["Si", 0.3359, 0.6712, 0.6064], ["Si", 0.3313, 0.1667, 0.6059], ["Si", 0.4969, 0.497, 0.6071], ["Si", 0.6676, 0.8389, 0.6097], ["Si", 0.4985, 0.9998, 0.6083], ["Si", 0.666, 0.3333, 0.6064], ["Si", 0.8333, 0.669, 0.6085], ["Si", 0.8321, 0.1662, 0.6069], ["C", 0.1653, 0.6672, 0.5945], ["C", 0.3339, 0.0011, 0.593], ["C", 0.1649, 0.1669, 0.5929], ["C", 0.3329, 0.5018, 0.5929], ["C", 0.5022, 0.8362, 0.5934], ["C", 0.4995, 0.3331, 0.5928], ["C", 0.665, 0.6686, 0.5953], ["C", 0.8335, 0.0003, 0.5938], ["C", 0.6655, 0.1663, 0.5935], ["C", 0.832, 0.5018, 0.5936], ["C", 0.9987, 0.8346, 0.5935], ["C", 0.9976, 0.3321, 0.5925], ["Si", 0.1663, 0.6667, 0.5518], ["Si", 0.3337, 0.0001, 0.5514], ["Si", 0.1659, 0.1663, 0.5512], ["Si", 0.3335, 0.5006, 0.5513], ["Si", 0.5008, 0.834, 0.5516], ["Si", 0.5, 0.3333, 0.5511], ["Si", 0.6663, 0.6674, 0.5523], ["Si", 0.8332, 0.9997, 0.5517], ["Si", 0.6662, 0.1663, 0.5515], ["Si", 0.8331, 0.5005, 0.5516], ["Si", 0.9996, 0.8335, 0.5516], ["Si", 0.9993, 0.3329, 0.5511], ["C", 0.1667, 0.5, 0.5375], ["C", 0.3333, 0.8333, 0.5375], ["C", 0.1667, 1.0, 0.5375], ["C", 0.3333, 0.3333, 0.5375], ["C", 0.5, 0.6667, 0.5375], ["C", 0.5, 0.1667, 0.5375], ["C", 0.6667, 0.5, 0.5375], ["C", 0.8333, 0.8333, 0.5375], ["C", 0.6667, 1.0, 0.5375], ["C", 0.8333, 0.3333, 0.5375], ["C", 0.0, 0.6667, 0.5375], ["C", 0.0, 0.1667, 0.5375], ["Si", 0.1667, 0.5, 0.4955], ["Si", 0.3333, 0.8333, 0.4955], ["Si", 0.1667, 1.0, 0.4955], ["Si", 0.3333, 0.3333, 0.4955], ["Si", 0.5, 0.6667, 0.4955], ["Si", 0.5, 0.1667, 0.4955], ["Si", 0.6667, 0.5, 0.4955], ["Si", 0.8333, 0.8333, 0.4955], ["Si", 0.6667, 1.0, 0.4955], ["Si", 0.8333, 0.3333, 0.4955], ["Si", 0.0, 0.6667, 0.4955], ["Si", 0.0, 0.1667, 0.4955], ["C", 0.1667, 0.6667, 0.4816], ["C", 0.3333, 0.0, 0.4816], ["C", 0.1667, 0.1667, 0.4816], ["C", 0.3333, 0.5, 0.4816], ["C", 0.5, 0.8333, 0.4816], ["C", 0.5, 0.3333, 0.4816], ["C", 0.6667, 0.6667, 0.4816], ["C", 0.8333, 0.0, 0.4816], ["C", 0.6667, 0.1667, 0.4816], ["C", 0.8333, 0.5, 0.4816], ["C", 0.0, 0.8333, 0.4816], ["C", 0.0, 0.3333, 0.4816], ["Si", 0.1667, 0.6667, 0.4397], ["Si", 0.3333, 0.0, 0.4397], ["Si", 0.1667, 0.1667, 0.4397], ["Si", 0.3333, 0.5, 0.4397], ["Si", 0.5, 0.8333, 0.4397], ["Si", 0.5, 0.3333, 0.4397], ["Si", 0.6667, 0.6667, 0.4397], ["Si", 0.8333, 0.0, 0.4397], ["Si", 0.6667, 0.1667, 0.4397], ["Si", 0.8333, 0.5, 0.4397], ["Si", 0.0, 0.8333, 0.4397], ["Si", 0.0, 0.3333, 0.4397], ["C", 1.0, 0.5, 0.4259], ["C", 0.1667, 0.8333, 0.4259], ["C", 0.0, 0.0, 0.4259], ["C", 0.1667, 0.3333, 0.4259], ["C", 0.3333, 0.6667, 0.4259], ["C", 0.3333, 0.1667, 0.4259], ["C", 0.5, 0.5, 0.4259], ["C", 0.6667, 0.8333, 0.4259], ["C", 0.5, 1.0, 0.4259], ["C", 0.6667, 0.3333, 0.4259], ["C", 0.8333, 0.6667, 0.4259], ["C", 0.8333, 0.1667, 0.4259], ["Si", 1.0, 0.5, 0.384], ["Si", 0.1667, 0.8333, 0.384], ["Si", 0.0, 0.0, 0.384], ["Si", 0.1667, 0.3333, 0.384], ["Si", 0.3333, 0.6667, 0.384], ["Si", 0.3333, 0.1667, 0.384], ["Si", 0.5, 0.5, 0.384], ["Si", 0.6667, 0.8333, 0.384], ["Si", 0.5, 1.0, 0.384], ["Si", 0.6667, 0.3333, 0.384], ["Si", 0.8333, 0.6667, 0.384], ["Si", 0.8333, 0.1667, 0.384], ["C", 0.1667, 0.6667, 0.37], ["C", 0.3333, 0.0, 0.37], ["C", 0.1667, 0.1667, 0.37], ["C", 0.3333, 0.5, 0.37], ["C", 0.5, 0.8333, 0.37], ["C", 0.5, 0.3333, 0.37], ["C", 0.6667, 0.6667, 0.37], ["C", 0.8333, 0.0, 0.37], ["C", 0.6667, 0.1667, 0.37], ["C", 0.8333, 0.5, 0.37], ["C", 0.0, 0.8333, 0.37], ["C", 0.0, 0.3333, 0.37], ["H", 0.1667, 0.6667, 0.3463], ["H", 0.3333, 0.0, 0.3463], ["H", 0.1667, 0.1667, 0.3463], ["H", 0.3333, 0.5, 0.3463], ["H", 0.5, 0.8333, 0.3463], ["H", 0.5, 0.3333, 0.3463], ["H", 0.6667, 0.6667, 0.3463], ["H", 0.8333, 0.0, 0.3463], ["H", 0.6667, 0.1667, 0.3463], ["H", 0.8333, 0.5, 0.3463], ["H", 0.0, 0.8333, 0.3463], ["H", 0.0, 0.3333, 0.3463], ["Si", 0.001, 0.4963, 0.0009], ["Si", 0.1727, 0.8384, 0.9997], ["Si", 0.0032, 0.0022, 0.9994], ["Si", 0.1715, 0.3348, 0.9994], ["Si", 0.3348, 0.6684, 0.9989], ["Si", 0.3344, 0.1695, 0.9991], ["Si", 0.5045, 0.5063, 0.9991], ["Si", 0.6714, 0.8362, 0.9983], ["Si", 0.5022, 0.0072, 0.9986], ["Si", 0.6689, 0.3379, 0.0004], ["Si", 0.8356, 0.6679, 0.9987], ["Si", 0.8342, 0.1672, 0.0005], ["C", 0.1687, 0.6683, 0.0133], ["C", 0.3368, 0.0042, 0.0139], ["C", 0.1685, 0.1679, 0.0136], ["C", 0.3367, 0.5033, 0.0136], ["C", 0.5031, 0.8375, 0.0115], ["C", 0.5008, 0.3374, 0.013], ["C", 0.6707, 0.6703, 0.0132], ["C", 0.8349, 0.0007, 0.0135], ["C", 0.6688, 0.1696, 0.0138], ["C", 0.8359, 0.5033, 0.0139], ["C", 0.0023, 0.8343, 0.0128], ["C", 0.0026, 0.331, 0.014], ["Si", 0.1673, 0.6671, 0.0555], ["Si", 0.3341, 0.0008, 0.0556], ["Si", 0.1669, 0.1668, 0.0555], ["Si", 0.3339, 0.5006, 0.0555], ["Si", 0.5006, 0.8342, 0.0548], ["Si", 0.4998, 0.3341, 0.0553], ["Si", 0.6674, 0.6673, 0.0554], ["Si", 0.8334, 0.9999, 0.0555], ["Si", 0.6668, 0.1669, 0.0557], ["Si", 0.8337, 0.501, 0.0557], ["Si", 0.0002, 0.8333, 0.0553], ["Si", 0.0005, 0.3325, 0.0558], ["C", 0.1667, 0.5, 0.0696], ["C", 0.3333, 0.8333, 0.0696], ["C", 0.1667, 1.0, 0.0696], ["C", 0.3333, 0.3333, 0.0696], ["C", 0.5, 0.6667, 0.0696], ["C", 0.5, 0.1667, 0.0696], ["C", 0.6667, 0.5, 0.0696], ["C", 0.8333, 0.8333, 0.0696], ["C", 0.6667, 1.0, 0.0696], ["C", 0.8333, 0.3333, 0.0696], ["C", 0.0, 0.6667, 0.0696], ["C", 0.0, 0.1667, 0.0696], ["Si", 0.1667, 0.5, 0.1116], ["Si", 0.3333, 0.8333, 0.1116], ["Si", 0.1667, 1.0, 0.1116], ["Si", 0.3333, 0.3333, 0.1116], ["Si", 0.5, 0.6667, 0.1116], ["Si", 0.5, 0.1667, 0.1116], ["Si", 0.6667, 0.5, 0.1116], ["Si", 0.8333, 0.8333, 0.1116], ["Si", 0.6667, 1.0, 0.1116], ["Si", 0.8333, 0.3333, 0.1116], ["Si", 0.0, 0.6667, 0.1116], ["Si", 0.0, 0.1667, 0.1116], ["C", 0.1667, 0.6667, 0.1255], ["C", 0.3333, 0.0, 0.1255], ["C", 0.1667, 0.1667, 0.1255], ["C", 0.3333, 0.5, 0.1255], ["C", 0.5, 0.8333, 0.1255], ["C", 0.5, 0.3333, 0.1255], ["C", 0.6667, 0.6667, 0.1255], ["C", 0.8333, 0.0, 0.1255], ["C", 0.6667, 0.1667, 0.1255], ["C", 0.8333, 0.5, 0.1255], ["C", 0.0, 0.8333, 0.1255], ["C", 0.0, 0.3333, 0.1255], ["Si", 0.1667, 0.6667, 0.1673], ["Si", 0.3333, 0.0, 0.1673], ["Si", 0.1667, 0.1667, 0.1673], ["Si", 0.3333, 0.5, 0.1673], ["Si", 0.5, 0.8333, 0.1673], ["Si", 0.5, 0.3333, 0.1673], ["Si", 0.6667, 0.6667, 0.1673], ["Si", 0.8333, 0.0, 0.1673], ["Si", 0.6667, 0.1667, 0.1673], ["Si", 0.8333, 0.5, 0.1673], ["Si", 0.0, 0.8333, 0.1673], ["Si", 0.0, 0.3333, 0.1673], ["C", 1.0, 0.5, 0.1812], ["C", 0.1667, 0.8333, 0.1812], ["C", 0.0, 0.0, 0.1812], ["C", 0.1667, 0.3333, 0.1812], ["C", 0.3333, 0.6667, 0.1812], ["C", 0.3333, 0.1667, 0.1812], ["C", 0.5, 0.5, 0.1812], ["C", 0.6667, 0.8333, 0.1812], ["C", 0.5, 1.0, 0.1812], ["C", 0.6667, 0.3333, 0.1812], ["C", 0.8333, 0.6667, 0.1812], ["C", 0.8333, 0.1667, 0.1812], ["Si", 1.0, 0.5, 0.2231], ["Si", 0.1667, 0.8333, 0.2231], ["Si", 0.0, 0.0, 0.2231], ["Si", 0.1667, 0.3333, 0.2231], ["Si", 0.3333, 0.6667, 0.2231], ["Si", 0.3333, 0.1667, 0.2231], ["Si", 0.5, 0.5, 0.2231], ["Si", 0.6667, 0.8333, 0.2231], ["Si", 0.5, 1.0, 0.2231], ["Si", 0.6667, 0.3333, 0.2231], ["Si", 0.8333, 0.6667, 0.2231], ["Si", 0.8333, 0.1667, 0.2231], ["C", 0.1667, 0.6667, 0.2371], ["C", 0.3333, 0.0, 0.2371], ["C", 0.1667, 0.1667, 0.2371], ["C", 0.3333, 0.5, 0.2371], ["C", 0.5, 0.8333, 0.2371], ["C", 0.5, 0.3333, 0.2371], ["C", 0.6667, 0.6667, 0.2371], ["C", 0.8333, 0.0, 0.2371], ["C", 0.6667, 0.1667, 0.2371], ["C", 0.8333, 0.5, 0.2371], ["C", 0.0, 0.8333, 0.2371], ["C", 0.0, 0.3333, 0.2371], ["H", 0.1667, 0.6667, 0.2608], ["H", 0.3333, 0.0, 0.2608], ["H", 0.1667, 0.1667, 0.2608], ["H", 0.3333, 0.5, 0.2608], ["H", 0.5, 0.8333, 0.2608], ["H", 0.5, 0.3333, 0.2608], ["H", 0.6667, 0.6667, 0.2608], ["H", 0.8333, 0.0, 0.2608], ["H", 0.6667, 0.1667, 0.2608], ["H", 0.8333, 0.5, 0.2608], ["H", 0.0, 0.8333, 0.2608], ["H", 0.0, 0.3333, 0.2608], ["O", 0.3523, 0.6791, 0.6433], ["Hf", 0.8421, 0.6831, 0.6881], ["O", 0.6173, 0.0302, 0.8535], ["O", 0.028, 0.5801, 0.8706], ["O", 0.0693, 0.806, 0.6996], ["O", 0.7829, 0.3953, 0.9092], ["O", 0.5592, 0.6825, 0.7601], ["O", 0.977, 0.4714, 0.6428], ["O", 0.0676, 0.0872, 0.7012], ["O", 0.1858, 0.8492, 0.9634], ["O", 0.981, 0.1704, 0.7545], ["O", 0.5069, 0.5877, 0.9066], ["O", 0.1053, 0.7399, 0.8204], ["Hf", 0.3248, 0.5055, 0.9374], ["O", 0.2306, 0.663, 0.7611], ["Hf", 0.0269, 0.2345, 0.8009], ["O", 0.8087, 0.5155, 0.7854], ["O", 0.6337, 0.5018, 0.6928], ["Hf", 0.7244, 0.6568, 0.7857], ["O", 0.4841, 0.663, 0.6933], ["O", 0.1885, 0.3432, 0.9632], ["La", 0.0204, 0.6357, 0.933], ["O", 0.2976, 0.3909, 0.8686], ["O", 0.4947, 0.9875, 0.6443], ["Hf", 0.8627, 0.0329, 0.6781], ["Hf", 0.4709, 0.8353, 0.8392], ["Hf", 0.4964, 0.3066, 0.6725], ["O", 0.329, 0.1635, 0.9629], ["O", 0.8378, 0.6775, 0.6447], ["O", 0.7903, 0.877, 0.9073], ["O", 0.9405, 0.2405, 0.6959], ["Hf", 0.1806, 0.9593, 0.8102], ["Hf", 0.3651, 0.5953, 0.7829], ["O", 0.3405, 0.0691, 0.7812], ["Hf", 0.169, 0.799, 0.866], ["O", 0.7494, 0.6226, 0.7388], ["O", 0.174, 0.5037, 0.6982], ["La", 0.6916, 0.9701, 0.7614], ["O", 0.8289, 0.1637, 0.6435], ["Hf", 0.1654, 0.9944, 0.6726], ["O", 0.3162, 0.4683, 0.7442], ["Hf", 0.8246, 0.1609, 0.8624], ["O", 0.8227, 0.1578, 0.9631], ["Hf", 0.8969, 0.0551, 0.933], ["O", 0.9129, 0.0383, 0.8516], ["O", 0.0687, 0.0615, 0.796], ["O", 0.7991, 0.1503, 0.9058], ["Hf", 0.1614, 0.1597, 0.8701], ["O", 0.2946, 0.1304, 0.8945], ["Hf", 0.7478, 0.4286, 0.7338], ["O", 0.3389, 0.9435, 0.8391], ["Hf", 0.8379, 0.8316, 0.8628], ["O", 0.4771, 0.4713, 0.6433], ["O", 0.8282, 0.8533, 0.6997], ["Hf", 0.8052, 0.4945, 0.8729], ["O", 0.3546, 0.114, 0.6936], ["O", 0.0735, 0.8381, 0.7697], ["O", 0.29, 0.1766, 0.8307], ["O", 0.687, 0.8372, 0.9612], ["Hf", 0.5037, 0.8557, 0.6759], ["O", 0.3324, 0.6596, 0.9622], ["O", 0.0546, 0.1601, 0.9053], ["O", 0.9958, 0.4792, 0.9655], ["Hf", 0.385, 0.2824, 0.7884], ["Hf", 0.0436, 0.6193, 0.7837], ["O", 0.6759, 0.8641, 0.6461], ["Hf", 0.8386, 0.3289, 0.6721], ["O", 0.8076, 0.7057, 0.8276], ["O", 0.073, 0.927, 0.8557], ["O", 0.1673, 0.3433, 0.642], ["O", 0.2283, 0.1779, 0.7473], ["Hf", 0.1475, 0.6612, 0.7157], ["O", 0.6996, 0.2359, 0.7569], ["O", 0.8005, 0.1373, 0.804], ["La", 0.4916, 0.177, 0.8599], ["O", 0.3418, 0.5971, 0.8299], ["Hf", 0.5162, 0.5418, 0.7249], ["O", 0.1689, 0.8583, 0.6429], ["O", 0.8889, 0.5143, 0.6943], ["O", 0.5042, 0.0298, 0.9619], ["O", 0.8263, 0.8703, 0.7714], ["La", 0.4448, 0.0836, 0.7353], ["Hf", 0.3161, 0.4999, 0.6674], ["O", 0.8297, 0.665, 0.9612], ["O", 0.9996, 0.0063, 0.9633], ["O", 0.9721, 0.5485, 0.7423], ["Hf", 0.4945, 0.5414, 0.8534], ["O", 0.3273, 0.167, 0.6424], ["Hf", 0.6871, 0.2087, 0.9362], ["O", 0.5199, 0.5186, 0.8057], ["O", 0.0048, 0.0086, 0.6449], ["O", 0.4889, 0.8285, 0.7953], ["O", 0.8338, 0.6774, 0.8937], ["O", 0.0385, 0.3079, 0.8462], ["Hf", 0.1432, 0.2891, 0.7227], ["O", 0.645, 0.2677, 0.6995], ["O", 0.1782, 0.4992, 0.9091], ["O", 0.5597, 0.2761, 0.8082], ["Hf", 0.3271, 0.026, 0.9336], ["O", 0.661, 0.3256, 0.6434], ["O", 0.5242, 0.3629, 0.7493], ["Hf", 0.6868, 0.6884, 0.9327], ["O", 0.2404, 0.3666, 0.7946], ["O", 0.187, 0.8519, 0.9078], ["Hf", 0.1821, 0.5036, 0.866], ["O", 0.5129, 0.529, 0.9622], ["O", 0.3454, 0.3642, 0.6952], ["Hf", 0.0316, 0.9899, 0.7527], ["O", 0.5999, 0.4391, 0.8625], ["O", 0.5152, 0.1137, 0.9101], ["O", 0.6711, 0.99, 0.7008], ["O", 0.6138, 0.7619, 0.8534], ["O", 0.7799, 0.3215, 0.847], ["O", 0.3495, 0.8372, 0.7064], ["Hf", 0.7545, 0.3059, 0.8], ["O", 0.315, 0.7304, 0.8709], ["O", 0.9939, 0.4169, 0.7954], ["O", 0.6715, 0.3401, 0.9646]]}, "structure_after_r2scan": {"lattice_angstrom": [[9.228, 5.328, 0.0], [-9.228, 5.328, 0.0], [0.0, 0.0, 45.14]], "sites_fractional": [["Si", 0.9961, 0.4948, 0.6072], ["Si", 0.1659, 0.8349, 0.6074], ["Si", 0.9996, 0.9997, 0.6074], ["Si", 0.163, 0.3313, 0.6062], ["Si", 0.335, 0.6695, 0.6063], ["Si", 0.3306, 0.1646, 0.6058], ["Si", 0.4971, 0.495, 0.607], ["Si", 0.6671, 0.8369, 0.6093], ["Si", 0.4977, 0.9978, 0.6083], ["Si", 0.6658, 0.3312, 0.6062], ["Si", 0.8331, 0.6667, 0.6081], ["Si", 0.8316, 0.1641, 0.6065], ["C", 0.1648, 0.6656, 0.5945], ["C", 0.3332, 0.9992, 0.5931], ["C", 0.1647, 0.1653, 0.5929], ["C", 0.3325, 0.5, 0.5932], ["C", 0.5013, 0.8343, 0.5934], ["C", 0.4992, 0.3311, 0.5929], ["C", 0.6647, 0.6667, 0.5952], ["C", 0.8333, 0.9986, 0.5937], ["C", 0.665, 0.1644, 0.5934], ["C", 0.8318, 0.4999, 0.5935], ["C", 0.9985, 0.833, 0.5935], ["C", 0.9973, 0.3305, 0.5925], ["Si", 0.1661, 0.6664, 0.5518], ["Si", 0.3336, 0.9997, 0.5514], ["Si", 0.1658, 0.166, 0.5512], ["Si", 0.3334, 0.5002, 0.5513], ["Si", 0.5007, 0.8337, 0.5516], ["Si", 0.5, 0.3329, 0.5511], ["Si", 0.6662, 0.667, 0.5522], ["Si", 0.8333, 0.9994, 0.5516], ["Si", 0.6661, 0.1659, 0.5515], ["Si", 0.8331, 0.5001, 0.5515], ["Si", 0.9996, 0.8333, 0.5516], ["Si", 0.9993, 0.3326, 0.5511], ["C", 0.1667, 0.5, 0.5375], ["C", 0.3333, 0.8333, 0.5375], ["C", 0.1667, 1.0, 0.5375], ["C", 0.3333, 0.3333, 0.5375], ["C", 0.5, 0.6667, 0.5375], ["C", 0.5, 0.1667, 0.5375], ["C", 0.6667, 0.5, 0.5375], ["C", 0.8333, 0.8333, 0.5375], ["C", 0.6667, 1.0, 0.5375], ["C", 0.8333, 0.3333, 0.5375], ["C", 0.0, 0.6667, 0.5375], ["C", 0.0, 0.1667, 0.5375], ["Si", 0.1667, 0.5, 0.4955], ["Si", 0.3333, 0.8333, 0.4955], ["Si", 0.1667, 1.0, 0.4955], ["Si", 0.3333, 0.3333, 0.4955], ["Si", 0.5, 0.6667, 0.4955], ["Si", 0.5, 0.1667, 0.4955], ["Si", 0.6667, 0.5, 0.4955], ["Si", 0.8333, 0.8333, 0.4955], ["Si", 0.6667, 1.0, 0.4955], ["Si", 0.8333, 0.3333, 0.4955], ["Si", 0.0, 0.6667, 0.4955], ["Si", 0.0, 0.1667, 0.4955], ["C", 0.1667, 0.6667, 0.4816], ["C", 0.3333, 0.0, 0.4816], ["C", 0.1667, 0.1667, 0.4816], ["C", 0.3333, 0.5, 0.4816], ["C", 0.5, 0.8333, 0.4816], ["C", 0.5, 0.3333, 0.4816], ["C", 0.6667, 0.6667, 0.4816], ["C", 0.8333, 0.0, 0.4816], ["C", 0.6667, 0.1667, 0.4816], ["C", 0.8333, 0.5, 0.4816], ["C", 0.0, 0.8333, 0.4816], ["C", 0.0, 0.3333, 0.4816], ["Si", 0.1667, 0.6667, 0.4397], ["Si", 0.3333, 0.0, 0.4397], ["Si", 0.1667, 0.1667, 0.4397], ["Si", 0.3333, 0.5, 0.4397], ["Si", 0.5, 0.8333, 0.4397], ["Si", 0.5, 0.3333, 0.4397], ["Si", 0.6667, 0.6667, 0.4397], ["Si", 0.8333, 0.0, 0.4397], ["Si", 0.6667, 0.1667, 0.4397], ["Si", 0.8333, 0.5, 0.4397], ["Si", 0.0, 0.8333, 0.4397], ["Si", 0.0, 0.3333, 0.4397], ["C", 1.0, 0.5, 0.4259], ["C", 0.1667, 0.8333, 0.4259], ["C", 0.0, 0.0, 0.4259], ["C", 0.1667, 0.3333, 0.4259], ["C", 0.3333, 0.6667, 0.4259], ["C", 0.3333, 0.1667, 0.4259], ["C", 0.5, 0.5, 0.4259], ["C", 0.6667, 0.8333, 0.4259], ["C", 0.5, 1.0, 0.4259], ["C", 0.6667, 0.3333, 0.4259], ["C", 0.8333, 0.6667, 0.4259], ["C", 0.8333, 0.1667, 0.4259], ["Si", 1.0, 0.5, 0.384], ["Si", 0.1667, 0.8333, 0.384], ["Si", 0.0, 0.0, 0.384], ["Si", 0.1667, 0.3333, 0.384], ["Si", 0.3333, 0.6667, 0.384], ["Si", 0.3333, 0.1667, 0.384], ["Si", 0.5, 0.5, 0.384], ["Si", 0.6667, 0.8333, 0.384], ["Si", 0.5, 1.0, 0.384], ["Si", 0.6667, 0.3333, 0.384], ["Si", 0.8333, 0.6667, 0.384], ["Si", 0.8333, 0.1667, 0.384], ["C", 0.1667, 0.6667, 0.37], ["C", 0.3333, 0.0, 0.37], ["C", 0.1667, 0.1667, 0.37], ["C", 0.3333, 0.5, 0.37], ["C", 0.5, 0.8333, 0.37], ["C", 0.5, 0.3333, 0.37], ["C", 0.6667, 0.6667, 0.37], ["C", 0.8333, 0.0, 0.37], ["C", 0.6667, 0.1667, 0.37], ["C", 0.8333, 0.5, 0.37], ["C", 0.0, 0.8333, 0.37], ["C", 0.0, 0.3333, 0.37], ["H", 0.1667, 0.6667, 0.3463], ["H", 0.3333, 0.0, 0.3463], ["H", 0.1667, 0.1667, 0.3463], ["H", 0.3333, 0.5, 0.3463], ["H", 0.5, 0.8333, 0.3463], ["H", 0.5, 0.3333, 0.3463], ["H", 0.6667, 0.6667, 0.3463], ["H", 0.8333, 0.0, 0.3463], ["H", 0.6667, 0.1667, 0.3463], ["H", 0.8333, 0.5, 0.3463], ["H", 0.0, 0.8333, 0.3463], ["H", 0.0, 0.3333, 0.3463], ["Si", 0.9985, 0.4949, 0.0013], ["Si", 0.1715, 0.8381, 0.9997], ["Si", 0.0011, 0.0009, 0.9998], ["Si", 0.1691, 0.3326, 0.0], ["Si", 0.3318, 0.6659, 0.9994], ["Si", 0.3326, 0.1674, 0.9992], ["Si", 0.5006, 0.5026, 0.0011], ["Si", 0.6685, 0.8356, 0.9998], ["Si", 0.5011, 0.0057, 0.9984], ["Si", 0.6672, 0.3358, 0.0007], ["Si", 0.8344, 0.6657, 0.9992], ["Si", 0.8337, 0.1654, 0.0003], ["C", 0.1666, 0.6674, 0.0134], ["C", 0.336, 0.003, 0.0139], ["C", 0.1672, 0.1661, 0.0138], ["C", 0.3337, 0.5015, 0.0143], ["C", 0.5002, 0.8357, 0.0119], ["C", 0.4993, 0.3346, 0.0135], ["C", 0.6693, 0.669, 0.0137], ["C", 0.8337, 0.9999, 0.0139], ["C", 0.6682, 0.1679, 0.0137], ["C", 0.8339, 0.5012, 0.0143], ["C", 0.0012, 0.8334, 0.0128], ["C", 0.0009, 0.3298, 0.0142], ["Si", 0.1668, 0.667, 0.0555], ["Si", 0.334, 0.0006, 0.0555], ["Si", 0.1668, 0.1664, 0.0556], ["Si", 0.3331, 0.5001, 0.0558], ["Si", 0.4998, 0.8339, 0.055], ["Si", 0.4994, 0.3332, 0.0556], ["Si", 0.6675, 0.6672, 0.0557], ["Si", 0.8333, 1.0, 0.0557], ["Si", 0.6667, 0.1665, 0.0556], ["Si", 0.8333, 0.5005, 0.0558], ["Si", 0.0001, 0.8331, 0.0553], ["Si", 0.0, 0.3321, 0.0558], ["C", 0.1667, 0.5, 0.0696], ["C", 0.3333, 0.8333, 0.0696], ["C", 0.1667, 1.0, 0.0696], ["C", 0.3333, 0.3333, 0.0696], ["C", 0.5, 0.6667, 0.0696], ["C", 0.5, 0.1667, 0.0696], ["C", 0.6667, 0.5, 0.0696], ["C", 0.8333, 0.8333, 0.0696], ["C", 0.6667, 1.0, 0.0696], ["C", 0.8333, 0.3333, 0.0696], ["C", 0.0, 0.6667, 0.0696], ["C", 0.0, 0.1667, 0.0696], ["Si", 0.1667, 0.5, 0.1116], ["Si", 0.3333, 0.8333, 0.1116], ["Si", 0.1667, 1.0, 0.1116], ["Si", 0.3333, 0.3333, 0.1116], ["Si", 0.5, 0.6667, 0.1116], ["Si", 0.5, 0.1667, 0.1116], ["Si", 0.6667, 0.5, 0.1116], ["Si", 0.8333, 0.8333, 0.1116], ["Si", 0.6667, 1.0, 0.1116], ["Si", 0.8333, 0.3333, 0.1116], ["Si", 0.0, 0.6667, 0.1116], ["Si", 0.0, 0.1667, 0.1116], ["C", 0.1667, 0.6667, 0.1255], ["C", 0.3333, 0.0, 0.1255], ["C", 0.1667, 0.1667, 0.1255], ["C", 0.3333, 0.5, 0.1255], ["C", 0.5, 0.8333, 0.1255], ["C", 0.5, 0.3333, 0.1255], ["C", 0.6667, 0.6667, 0.1255], ["C", 0.8333, 0.0, 0.1255], ["C", 0.6667, 0.1667, 0.1255], ["C", 0.8333, 0.5, 0.1255], ["C", 0.0, 0.8333, 0.1255], ["C", 0.0, 0.3333, 0.1255], ["Si", 0.1667, 0.6667, 0.1673], ["Si", 0.3333, 0.0, 0.1673], ["Si", 0.1667, 0.1667, 0.1673], ["Si", 0.3333, 0.5, 0.1673], ["Si", 0.5, 0.8333, 0.1673], ["Si", 0.5, 0.3333, 0.1673], ["Si", 0.6667, 0.6667, 0.1673], ["Si", 0.8333, 0.0, 0.1673], ["Si", 0.6667, 0.1667, 0.1673], ["Si", 0.8333, 0.5, 0.1673], ["Si", 0.0, 0.8333, 0.1673], ["Si", 0.0, 0.3333, 0.1673], ["C", 1.0, 0.5, 0.1812], ["C", 0.1667, 0.8333, 0.1812], ["C", 0.0, 0.0, 0.1812], ["C", 0.1667, 0.3333, 0.1812], ["C", 0.3333, 0.6667, 0.1812], ["C", 0.3333, 0.1667, 0.1812], ["C", 0.5, 0.5, 0.1812], ["C", 0.6667, 0.8333, 0.1812], ["C", 0.5, 1.0, 0.1812], ["C", 0.6667, 0.3333, 0.1812], ["C", 0.8333, 0.6667, 0.1812], ["C", 0.8333, 0.1667, 0.1812], ["Si", 1.0, 0.5, 0.2231], ["Si", 0.1667, 0.8333, 0.2231], ["Si", 0.0, 0.0, 0.2231], ["Si", 0.1667, 0.3333, 0.2231], ["Si", 0.3333, 0.6667, 0.2231], ["Si", 0.3333, 0.1667, 0.2231], ["Si", 0.5, 0.5, 0.2231], ["Si", 0.6667, 0.8333, 0.2231], ["Si", 0.5, 1.0, 0.2231], ["Si", 0.6667, 0.3333, 0.2231], ["Si", 0.8333, 0.6667, 0.2231], ["Si", 0.8333, 0.1667, 0.2231], ["C", 0.1667, 0.6667, 0.2371], ["C", 0.3333, 0.0, 0.2371], ["C", 0.1667, 0.1667, 0.2371], ["C", 0.3333, 0.5, 0.2371], ["C", 0.5, 0.8333, 0.2371], ["C", 0.5, 0.3333, 0.2371], ["C", 0.6667, 0.6667, 0.2371], ["C", 0.8333, 0.0, 0.2371], ["C", 0.6667, 0.1667, 0.2371], ["C", 0.8333, 0.5, 0.2371], ["C", 0.0, 0.8333, 0.2371], ["C", 0.0, 0.3333, 0.2371], ["H", 0.1667, 0.6667, 0.2608], ["H", 0.3333, 0.0, 0.2608], ["H", 0.1667, 0.1667, 0.2608], ["H", 0.3333, 0.5, 0.2608], ["H", 0.5, 0.8333, 0.2608], ["H", 0.5, 0.3333, 0.2608], ["H", 0.6667, 0.6667, 0.2608], ["H", 0.8333, 0.0, 0.2608], ["H", 0.6667, 0.1667, 0.2608], ["H", 0.8333, 0.5, 0.2608], ["H", 0.0, 0.8333, 0.2608], ["H", 0.0, 0.3333, 0.2608], ["O", 0.3501, 0.6758, 0.6433], ["Hf", 0.8425, 0.6778, 0.6874], ["O", 0.6146, 0.0219, 0.8538], ["O", 0.0343, 0.554, 0.8655], ["O", 0.0677, 0.8018, 0.6994], ["O", 0.8048, 0.4077, 0.9114], ["O", 0.5636, 0.6812, 0.7583], ["O", 0.9789, 0.47, 0.6428], ["O", 0.0651, 0.0791, 0.7022], ["O", 0.1858, 0.8499, 0.9634], ["O", 0.9887, 0.177, 0.7542], ["O", 0.5023, 0.5882, 0.9112], ["O", 0.1001, 0.7382, 0.8195], ["Hf", 0.3196, 0.4997, 0.9381], ["O", 0.2309, 0.6599, 0.7606], ["Hf", 0.0343, 0.238, 0.7999], ["O", 0.8112, 0.5141, 0.7851], ["O", 0.6347, 0.494, 0.6922], ["Hf", 0.7305, 0.6593, 0.782], ["O", 0.4842, 0.6585, 0.6923], ["O", 0.1838, 0.3382, 0.964], ["La", 0.0399, 0.6397, 0.9335], ["O", 0.3128, 0.3913, 0.8675], ["O", 0.4937, 0.986, 0.6444], ["Hf", 0.8596, 0.0267, 0.6773], ["Hf", 0.4672, 0.8294, 0.8389], ["Hf", 0.4956, 0.2998, 0.672], ["O", 0.3289, 0.1606, 0.963], ["O", 0.8381, 0.6725, 0.6442], ["O", 0.802, 0.8488, 0.9087], ["O", 0.9395, 0.2348, 0.6955], ["Hf", 0.1845, 0.9588, 0.8099], ["Hf", 0.3682, 0.5969, 0.781], ["O", 0.3464, 0.0671, 0.7801], ["Hf", 0.1516, 0.7831, 0.8654], ["O", 0.7589, 0.6206, 0.7366], ["O", 0.1747, 0.4955, 0.6982], ["La", 0.6993, 0.9763, 0.7611], ["O", 0.8279, 0.1599, 0.6432], ["Hf", 0.1643, 0.9907, 0.6719], ["O", 0.3195, 0.4666, 0.7434], ["Hf", 0.8237, 0.1503, 0.8614], ["O", 0.824, 0.1525, 0.9629], ["Hf", 0.8951, 0.0434, 0.9316], ["O", 0.9039, 0.023, 0.8527], ["O", 0.0726, 0.0613, 0.7954], ["O", 0.7965, 0.1378, 0.905], ["Hf", 0.1652, 0.1589, 0.869], ["O", 0.2991, 0.1335, 0.8941], ["Hf", 0.7478, 0.4212, 0.7327], ["O", 0.3359, 0.936, 0.8389], ["Hf", 0.8407, 0.8218, 0.8615], ["O", 0.4774, 0.4677, 0.6433], ["O", 0.8235, 0.8452, 0.6974], ["Hf", 0.8199, 0.4854, 0.8729], ["O", 0.3523, 0.1087, 0.6938], ["O", 0.0784, 0.8374, 0.7683], ["O", 0.2989, 0.1803, 0.8293], ["O", 0.679, 0.8379, 0.9626], ["Hf", 0.5015, 0.8502, 0.6751], ["O", 0.3251, 0.6543, 0.9627], ["O", 0.0547, 0.1492, 0.9047], ["O", 0.9907, 0.477, 0.9659], ["Hf", 0.3873, 0.2795, 0.7861], ["Hf", 0.0447, 0.6173, 0.7831], ["O", 0.6745, 0.8616, 0.6458], ["Hf", 0.8383, 0.3241, 0.671], ["O", 0.8095, 0.7257, 0.8222], ["O", 0.0851, 0.9377, 0.8535], ["O", 0.164, 0.3371, 0.6422], ["O", 0.2356, 0.1813, 0.747], ["Hf", 0.1404, 0.6509, 0.7142], ["O", 0.7008, 0.2299, 0.7569], ["O", 0.806, 0.137, 0.8045], ["La", 0.4918, 0.1728, 0.859], ["O", 0.3459, 0.5956, 0.8278], ["Hf", 0.5167, 0.5389, 0.7233], ["O", 0.1681, 0.8529, 0.6432], ["O", 0.8937, 0.51, 0.6941], ["O", 0.5052, 0.0282, 0.9616], ["O", 0.8329, 0.8733, 0.767], ["La", 0.4444, 0.0711, 0.7342], ["Hf", 0.3167, 0.4952, 0.666], ["O", 0.8276, 0.6606, 0.9618], ["O", 0.9939, 0.0034, 0.9638], ["O", 0.9721, 0.5348, 0.7423], ["Hf", 0.5007, 0.5343, 0.8478], ["O", 0.3255, 0.163, 0.6424], ["Hf", 0.6976, 0.2144, 0.9363], ["O", 0.5257, 0.5145, 0.8027], ["O", 0.0044, 0.0057, 0.6448], ["O", 0.4952, 0.8288, 0.7945], ["O", 0.9196, 0.6995, 0.8822], ["O", 0.0476, 0.2922, 0.8464], ["Hf", 0.1436, 0.2878, 0.7214], ["O", 0.6448, 0.261, 0.6991], ["O", 0.1769, 0.4936, 0.9088], ["O", 0.5643, 0.2746, 0.8079], ["Hf", 0.3355, 0.0299, 0.9329], ["O", 0.6615, 0.3227, 0.6432], ["O", 0.531, 0.3641, 0.7485], ["Hf", 0.6722, 0.6822, 0.9379], ["O", 0.2465, 0.3685, 0.794], ["O", 0.2104, 0.854, 0.9064], ["Hf", 0.1921, 0.4989, 0.8655], ["O", 0.5042, 0.5212, 0.9647], ["O", 0.3466, 0.3606, 0.6946], ["Hf", 0.0403, 0.9913, 0.7516], ["O", 0.6235, 0.4582, 0.8632], ["O", 0.527, 0.1301, 0.9101], ["O", 0.6681, 0.9849, 0.7006], ["O", 0.6098, 0.7484, 0.8546], ["O", 0.778, 0.3112, 0.847], ["O", 0.3461, 0.8278, 0.7059], ["Hf", 0.758, 0.3054, 0.7995], ["O", 0.3095, 0.7224, 0.8694], ["O", 0.9984, 0.4185, 0.7968], ["O", 0.6683, 0.3355, 0.9648]]}, "definitions": "The barrier for holes is the channel's valence edge less the insulator's, and that for electrons is the insulator's conduction edge less the channel's. By our own rule, the glass's valence edge passes over one filled level for every 20 anions, which in oxides usually puts it 0.2 to 0.7 eV under the highest, and with nitrogen can put it further. Its conduction edge passes over up to as many empty levels that are spread over fewer than ten atoms.", "run_times": ["r²SCAN and HSE06 on the channel's crystal (8 atoms): 8 s on 16 vCPUs (Intel Xeon).", "melt, quench and vibrations of the glass with PET-MAD, 6 runs (106 atoms): 1,339 to 1,938 s each on 4 vCPUs (AMD EPYC).", "r²SCAN relaxation of the glass in the DFT code, 6 runs (106 atoms): 173 to 441 s each on 16 vCPUs (AMD EPYC, Intel Xeon).", "levels of the glass in the DFT code, once with HSE06 and twice with dielectric-dependent PBE0, 6 runs (106 atoms): 516 to 2,639 s each on 16 vCPUs (AMD EPYC, Intel Xeon).", "melt and quench of the insulator on the channel with PET-MAD, 10 runs (286 atoms): 1,060 to 1,628 s each on 16 vCPUs (AMD EPYC, Intel Xeon).", "r²SCAN relaxation of the stack in the DFT code, 10 runs (382 atoms): 290 to 804 s each on 16 vCPUs (AMD EPYC, Intel Xeon)."]}